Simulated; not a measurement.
{"formula": "Ba6GaI5", "space_group": "C2/m", "property": "Bader charges", "method": {"name": "r²SCAN+rVV10, with Bader's analysis of the density", "program": "our DFT code", "known_error": "In our tests on over 100 crystals, our DFT code's and VASP's mean charges of an element differed by 0.01 e in the median, and by about 0.3 e at most, in perchlorates, where our DFT code's match a calculation with all the electrons."}, "notes": ["A Bader charge is not an oxidation state: in a salt it's usually smaller, and in an alloy it also counts how the atoms share the space.", "Our own script averages the atoms' charges, and gives any maximum of the density on a bond between two like atoms of a non-metal or metalloid to those atoms.", "Electrons between the atoms, as in an electride, count as an atom's unless the density has a maximum there.", "The values leave out spin–orbit coupling."], "values": {"mean_charges_e": {"Ba": 1.19, "Ga": -2.28, "I": -0.97}, "mean_basin_volumes_Å3": {"Ba": 32.4, "Ga": 55.4, "I": 52.6}}, "structure": {"cell": {"a": 8.673, "b": 14.761, "c": 8.478, "beta": 109.1}, "sites": [["Ba", "4i", 0.2258, 0, 0.7567], ["Ba", "8j", 0.2311, 0.1554, 0.2316], ["Ga", "2a", 0, 0, 0], ["I", "2d", 0, 0.5, 0.5], ["I", "4g", 0, 0.3369, 0], ["I", "4h", 0, 0.1793, 0.5]], "relaxed_in": "r²SCAN+rVV10", "starting_structure": "a calculated one from the Alexandria database"}, "ground_state": {"method": "r²SCAN+rVV10", "program": "our DFT code", "energy_above_hull_meV_per_atom": 0, "magnetic_order": "none"}, "run_times": {"this_property": ["Our DFT code, r²SCAN+rVV10 single point with Bader charges (12 atoms, 192 k-points): 49 s on 16 vCPUs (Intel Xeon)."]}}